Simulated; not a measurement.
{"formula": "Sr2NiPd4Sb3", "space_group": "P-4m2", "property": "magnetic ground state among collinear orders", "method": {"name": "r²SCAN", "program": "dft", "known_error": "On metals of V to Ni other than oxides and halides in our tests, it told rightly whether a magnet has a net moment or is an antiferromagnet in 82 of 96, made strong magnets' net moments 14% too large on average, and gave moments to 13 of 22 that have no magnetic order. Its competing phases and elements may have used any of our builds. Put on one zero, their energies agreed within 0.13 meV per atom in nine of ten, but about one magnetic run in fifty ended in another state."}, "notes": ["The moments are spins alone, and a site's is that within a sphere whose radius is about 0.4 of its atom's shortest bond.", "A label such as Pd3 counts that element's sites, in the structure's order.", "The values with spin–orbit coupling rest on a further run, with no atom moved and the spins started along c. All the others leave it out.", "Plain r²SCAN's moments in the antiferromagnetic metals that we tested were about right where the measured ones are large, but 1 to 2 μB too high where those are about 2 μB or less. Plain r²SCAN also gives moments, small or large, to many metals that have no magnetic order."], "caution": "Some of these results are doubtful; see the notes after them.", "values": {"magnetic_order": "antiferromagnetic", "kind_of_order_is_decided_in_this_method": false, "net_moment_μB_per_formula_unit": 0.0, "site_moments_μB": {"Ni": [0.91, -0.91], "Pd3": [0.06, -0.06, 0.0]}, "with_spin_orbit": {"sizes_of_spin_moments_μB": {"Ni": 0.92}}, "without_it_on_the_same_k_points": {"sizes_of_spin_moments_μB": {"Ni": 0.93}}, "list_of_orders": [{"order": "parallel spins", "energy_meV_per_magnetic_atom": 0}, {"order": "the ground state's order (spins opposed in 1/4 of the Ni–Ni pairs at 4.57 Å and none at 10.57 Å)", "energy_meV_per_magnetic_atom": 3.2}, {"order": "spins opposed in none of the Ni–Ni pairs at 4.57 Å and all at 10.57 Å", "energy_meV_per_magnetic_atom": 6.4}, {"order": "spins opposed in half of the Ni–Ni pairs at 4.57 Å and all at 10.57 Å", "energy_meV_per_magnetic_atom": 21}, {"order": "spins opposed in all of the Ni–Ni pairs at 4.57 Å and none at 10.57 Å", "energy_meV_per_magnetic_atom": 30}]}, "structure": {"cell": {"a": 4.567, "c": 10.569}, "sites": [["Sr", "2g", 0, 0.5, 0.2452], ["Ni", "1a", 0, 0, 0], ["Pd", "1c", 0.5, 0.5, 0.5], ["Pd", "1d", 0, 0, 0.5], ["Pd", "2g", 0, 0.5, 0.8822], ["Sb", "1b", 0.5, 0.5, 0], ["Sb", "2g", 0, 0.5, 0.6328]], "relaxed_in": "r²SCAN", "starting_structure": "a calculated one from the Alexandria database"}, "ground_state": {"method": "r²SCAN", "program": "dft", "energy_above_hull_meV_per_atom": 75}, "notes_on_the_results": {"notes": ["By their coarse meshes of k-points, the list's energies can be several meV off.", "The magnetic order is undecided, since the lowest states are too close to rank with confidence. One of them has a net moment of 1.0 μB per formula unit, and the values are for another. Spins are opposed in 1/4 of the Ni–Ni pairs at 4.57 Å and in half at 6.46 Å. The spins form (100) layers 4.6 Å apart, two up and two down.", "This is the lowest state found from eight collinear starts. The list's distances and energies, per Ni, are from rougher runs with fewer k-points, on the structure relaxed from parallel spins. With the full k-points, and relaxed only where that promised a gain, this state lies 1.5 meV per Ni below parallel spins. Relaxing this order promised next to no gain, so its structure is the one to which the parallel start relaxed. The list leaves out further states, from +22 up."]}}